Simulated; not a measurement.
{"material": "amorphous Hf₅₀Zr₂₈La₂₂ oxide", "family": "amorphous high-κ oxides", "design": {"base": "Hf", "second": "Zr", "second_percent": 28, "third": "La", "third_percent": 22, "fourth": null, "fourth_percent": 0, "nitrogen": 0}, "nominal_atomic_percent": {"Hf": 17.3, "La": 7.61, "O": 65.4, "Zr": 9.69}, "method": "One cell of this glass, which learned potentials quenched from the melt and DFT then relaxed. One cell's values scatter about the glass's. Springs kept the hot anions from pairing. So fast a quench leaves more disorder than a real glass has, and the composition may really crystallise or unmix. VASP then calculated the cells in r²SCAN+rVV10 at one k-point, without spin. A cell counts as relaxed if no force is over 0.15 eV/Å. A learned potential proposes how the ions follow a strain or a field, and directions in which it slides are pinned. That can leave one cell's modulus a fifth too high. The moduli are Voigt's averages, an upper bound. Neighbours are counted within 1.32 times the cation's usual distance to its three nearest anions, and their means are over the cations. The mean bond length averages each kind of bond's median. The formation energy is from the elements' crystals and molecules, whose runs had their own cutoff and k-meshes, with no correction. The electrons' responses are plain r²SCAN's. The spectrum is of independent electrons on a finer mesh, with the empty bands raised by HSE06's shift. Tauc's line is fitted where α is 30,000 to 200,000 per cm, and no gap is given where it ends well below the cells' lowest transitions. The index is at 633 nm, from ε∞ in a finite field, with that spectrum's dispersion.", "check_against_measurements": {"summary": "Against measurements on dense films and bulk glasses of oxides and oxynitrides, this method's mean error, and its root-mean-square error in a change, were: density 1% low and 5% (45 cases); Young's modulus 18% low and 21% (29 cases); index 1% high and 3% (34 cases); dielectric constant κ 3% low and 37% (76 cases); Tauc gap 13% low and 23% (31 cases, and 1 with no value). Over amorphous materials of all sorts, they were 1% high and 2% for 50 bond lengths, and 1% high and 13% for 53 coordination numbers. No formation energy or thermal conductivity was compared.", "properties": {"density": {"bar": "met", "least_change_taken_as_resolved": "12%"}, "Young's modulus": {"bar": "missed, with an error in a change of 21% (23% among films), against a bar of 11% and 64% for predicting no change", "least_change_taken_as_resolved": "26%"}, "refractive index": {"bar": "missed, with an error in a change of 4.1% among films, against a bar of 3.5% and 19% for predicting no change", "least_change_taken_as_resolved": "7%"}, "dielectric constant κ": {"bar": "missed, with an error in a change of 37% (45% among films), against a bar of 15% and 90% for predicting no change", "least_change_taken_as_resolved": "57%"}, "Tauc gap": {"bar": "missed, with an error in a change of 23%, against a bar of 9% and 39% for predicting no change", "least_change_taken_as_resolved": "26%"}, "mean bond length": {"bar": "missed, with an error in a change of 2.7% among films, against a bar of 2% and 22% for predicting no change", "least_change_taken_as_resolved": "4%"}, "mean coordination number": {"bar": "missed, with an error in a change of 13% (15% among films), against a bar of 10% and 69% for predicting no change", "least_change_taken_as_resolved": "17%"}}}, "atoms_in_the_cell": {"Hf": 18, "La": 8, "O": 68, "Zr": 10}, "density_g_per_cm3": 7.306, "youngs_modulus_gpa": 124.516, "mean_coordination": 6.222, "mean_bond_length_angstrom": 2.196, "formation_energy_ev_per_atom": -3.735, "static_dielectric_constant": 18.073, "refractive_index": 2.066, "tauc_gap_ev": 5.482, "bulk_modulus_gpa": 114.728, "shear_modulus_gpa": 47.197, "electronic_dielectric_constant": 4.143, "hse06_gap_between_levels_at_gamma_ev": 5.388, "failures": [], "structure_from_the_learned_potential": {"cubic_cell_side_angstrom": 11.298, "positions_angstrom": {"Hf": [[6.366, 4.422, 10.09], [1.686, 0.237, 10.185], [7.19, 5.55, 4.651], [4.602, 9.111, 8.627], [10.487, 9.441, 8.601], [3.302, 0.526, 6.807], [5.88, 2.673, 6.801], [3.627, 6.181, 9.923], [10.761, 2.127, 1.303], [6.224, 6.59, 1.53], [9.59, 4.901, 10.981], [1.225, 3.745, 9.917], [5.0, 6.238, 6.811], [5.454, 0.843, 3.76], [3.014, 2.488, 1.293], [10.005, 9.853, 5.033], [1.467, 9.135, 3.403], [10.92, 1.357, 7.332]], "La": [[4.786, 8.862, 4.288], [9.476, 7.614, 2.166], [4.296, 9.789, 0.768], [3.736, 4.858, 3.933], [8.289, 1.286, 10.023], [9.547, 4.597, 7.447], [7.054, 3.287, 1.871], [1.694, 7.683, 6.891]], "O": [[5.21, 5.288, 8.682], [5.472, 8.396, 6.796], [10.577, 5.459, 2.719], [7.535, 6.885, 3.161], [1.756, 3.39, 4.752], [5.272, 6.672, 4.8], [6.589, 8.652, 9.041], [3.706, 2.719, 6.652], [1.806, 9.798, 11.122], [4.078, 8.148, 10.357], [7.151, 6.279, 6.72], [3.069, 9.95, 2.688], [7.986, 3.821, 3.935], [1.358, 1.847, 2.308], [2.686, 4.392, 1.876], [10.938, 8.006, 4.322], [1.376, 0.984, 6.147], [7.607, 5.19, 0.538], [4.174, 0.029, 5.019], [1.674, 6.107, 3.614], [7.574, 7.961, 0.664], [5.976, 10.529, 2.718], [4.835, 7.84, 2.085], [5.63, 4.401, 5.744], [4.936, 10.761, 9.872], [8.784, 10.576, 8.987], [7.918, 3.145, 6.556], [9.123, 9.786, 3.094], [6.221, 2.748, 8.808], [9.713, 0.427, 5.808], [11.012, 9.275, 6.695], [5.977, 2.6, 11.164], [3.382, 0.792, 0.158], [2.84, 1.129, 8.835], [9.142, 3.035, 0.4], [9.048, 7.944, 8.568], [10.559, 2.793, 5.783], [0.682, 1.758, 10.909], [1.929, 6.338, 11.114], [0.744, 8.179, 8.995], [0.401, 10.736, 3.988], [0.821, 7.968, 1.816], [9.551, 0.564, 0.921], [0.884, 2.858, 8.098], [3.171, 5.582, 6.168], [2.349, 4.945, 8.729], [5.841, 5.008, 2.793], [10.17, 9.082, 10.778], [7.314, 10.654, 0.094], [6.545, 1.485, 5.298], [0.235, 4.041, 0.565], [3.111, 3.283, 10.713], [3.656, 7.265, 8.123], [9.61, 2.202, 8.505], [0.478, 5.489, 6.457], [7.554, 1.265, 3.053], [10.219, 2.092, 3.283], [8.233, 9.17, 5.702], [9.198, 5.781, 5.267], [10.845, 4.81, 9.441], [5.109, 5.65, 11.247], [3.102, 9.964, 7.571], [8.208, 4.759, 9.425], [0.255, 11.223, 8.747], [5.139, 0.841, 7.661], [2.554, 8.515, 4.924], [4.567, 2.251, 2.64], [10.527, 6.562, 0.313]], "Zr": [[0.661, 1.739, 4.329], [0.682, 8.084, 11.008], [8.061, 9.053, 10.339], [1.087, 5.683, 1.698], [8.04, 10.955, 1.967], [2.052, 3.968, 6.76], [8.626, 2.189, 4.915], [11.085, 5.981, 4.596], [4.669, 1.434, 9.698], [7.543, 8.162, 7.211]]}}, "structure_relaxed_by_dft": {"cubic_cell_side_angstrom": 11.286, "positions_angstrom": {"Hf": [[6.355, 4.414, 10.085], [1.682, 0.243, 10.157], [7.185, 5.535, 4.656], [4.59, 9.094, 8.629], [10.474, 9.422, 8.582], [3.302, 0.528, 6.794], [5.889, 2.666, 6.796], [3.621, 6.16, 9.915], [10.755, 2.114, 1.295], [6.227, 6.591, 1.532], [9.577, 4.89, 10.987], [1.214, 3.755, 9.905], [4.992, 6.222, 6.808], [5.465, 0.848, 3.76], [3.033, 2.491, 1.295], [10.001, 9.842, 5.023], [1.46, 9.106, 3.414], [10.912, 1.356, 7.317]], "La": [[4.784, 8.852, 4.277], [9.465, 7.594, 2.186], [4.276, 9.781, 0.772], [3.734, 4.856, 3.922], [8.288, 1.3, 10.008], [9.53, 4.604, 7.45], [7.051, 3.285, 1.874], [1.697, 7.658, 6.888]], "O": [[5.194, 5.259, 8.668], [5.457, 8.4, 6.786], [10.566, 5.417, 2.717], [7.523, 6.878, 3.172], [1.75, 3.402, 4.731], [5.273, 6.658, 4.803], [6.567, 8.609, 9.045], [3.714, 2.71, 6.623], [1.789, 9.802, 11.11], [4.039, 8.133, 10.355], [7.145, 6.268, 6.718], [3.051, 9.939, 2.688], [7.987, 3.815, 3.926], [1.368, 1.838, 2.293], [2.667, 4.382, 1.862], [10.932, 7.988, 4.323], [1.383, 1.002, 6.139], [7.62, 5.212, 0.555], [4.187, 0.025, 5.013], [1.673, 6.129, 3.601], [7.559, 8.002, 0.703], [5.965, 10.519, 2.711], [4.821, 7.828, 2.089], [5.62, 4.388, 5.729], [4.923, 10.746, 9.853], [8.768, 10.558, 8.972], [7.906, 3.156, 6.544], [9.122, 9.773, 3.091], [6.222, 2.741, 8.807], [9.706, 0.426, 5.805], [11.007, 9.262, 6.681], [5.955, 2.604, 11.168], [3.362, 0.802, 0.143], [2.835, 1.139, 8.806], [9.115, 3.021, 0.412], [9.031, 7.934, 8.547], [10.545, 2.793, 5.774], [0.67, 1.763, 10.877], [1.913, 6.299, 11.082], [0.749, 8.174, 8.982], [0.402, 10.722, 3.989], [0.83, 7.954, 1.811], [9.555, 0.549, 0.917], [0.875, 2.861, 8.097], [3.167, 5.571, 6.164], [2.353, 4.935, 8.705], [5.836, 5.008, 2.788], [10.152, 9.061, 10.76], [7.298, 10.668, 0.071], [6.559, 1.466, 5.301], [0.209, 4.032, 0.563], [3.119, 3.293, 10.693], [3.662, 7.248, 8.117], [9.6, 2.211, 8.484], [0.476, 5.47, 6.457], [7.549, 1.254, 3.047], [10.208, 2.089, 3.271], [8.221, 9.171, 5.685], [9.192, 5.787, 5.254], [10.831, 4.817, 9.438], [5.12, 5.659, 11.233], [3.09, 9.966, 7.592], [8.193, 4.747, 9.428], [0.237, 11.211, 8.732], [5.141, 0.846, 7.644], [2.561, 8.51, 4.938], [4.563, 2.265, 2.659], [10.523, 6.552, 0.324]], "Zr": [[0.665, 1.742, 4.311], [0.676, 8.082, 10.995], [8.047, 9.052, 10.325], [1.076, 5.677, 1.687], [8.028, 10.927, 1.952], [2.051, 3.954, 6.757], [8.622, 2.179, 4.905], [11.084, 5.942, 4.593], [4.658, 1.439, 9.683], [7.524, 8.162, 7.194]]}}, "run_times": ["melt and quench on the learned potential PET-MAD-S 1.6 (with VASP's single points, to correct its pressure), 6 runs (101 to 104 atoms): 7,630 to 10,573 s each on 4 vCPUs (AMD EPYC).", "r²SCAN+rVV10 relaxation in VASP, 6 runs (101 to 104 atoms): 659 to 5,463 s each on 16 vCPUs (AMD EPYC, Intel Xeon).", "r²SCAN response to a field in VASP, 4 runs (101 to 104 atoms): 3,522 to 4,823 s each on 16 vCPUs (AMD EPYC).", "r²SCAN+rVV10 force constants in VASP, 4 runs (101 to 104 atoms): 883 to 1,764 s each on 16 vCPUs (AMD EPYC, Intel Xeon).", "r²SCAN+rVV10 elastic constants in VASP, 6 runs (101 to 104 atoms): 1,213 to 3,325 s each on 16 vCPUs (AMD EPYC, Intel Xeon).", "HSE06 levels in VASP, 4 runs (101 to 104 atoms): 525 to 743 s each on 16 vCPUs (AMD EPYC, Intel Xeon).", "r²SCAN optical spectrum in VASP, 4 runs (101 to 104 atoms): 1,282 to 2,280 s each on 16 vCPUs (AMD EPYC)."]}